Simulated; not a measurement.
{"formula": "PuAlB4", "space_group": "Pbam", "property": "magnetic ground state among collinear orders", "method": {"name": "r²SCAN", "program": "dft", "known_error": "On compounds of Ce, Yb and the actinides in our tests, it told rightly whether a magnet has a net moment or is an antiferromagnet in 29 of 41, and gave moments to 30 of 43 that have no magnetic order."}, "notes": ["The moments are spins alone, and a site's is that within a sphere whose radius is about 0.4 of its atom's shortest bond.", "A label such as B2 counts that element's sites, in the structure's order.", "The values with spin–orbit coupling rest on a further run, with no atom moved and the spins started along c. All the others leave it out. A small change in an actinide's spin doesn't show that the coupling matters little.", "A partly filled 5f shell has several states in r²SCAN, and a calculation can end in one that is up to 0.1 eV per atom above the lowest, with another gap and another ranking of the magnetic orders. In our tests, r²SCAN's volumes for metals with moments on plutonium ran from 6% too small to 10% too large.", "The moments on plutonium are the spins alone, without the orbital moment, which opposes the spin and is usually as large or larger. The real moments on plutonium, and their order, may be quite different, and in many such metals they vanish. With five 5f electrons plutonium's real moment is about 1 μB at most, and with six it is zero, so a larger spin here doesn't mean a larger real moment.", "The fillings of the 5f orbitals in these states weren't compared, so some of the difference between them may not be a coupling of the spins.", "DFT can miss strong correlation in the 5f bands of plutonium, so the real states at the Fermi level may be quite different.", "r²SCAN can give a metal moments that are too large, or that the real one lacks, and can choose the wrong order."], "caution": "Some of these results are doubtful; see the notes after them.", "structure": {"cell": {"a": 5.947, "b": 11.528, "c": 3.587}, "sites": [["Pu", "4g", 0.1287, 0.1507, 0], ["Al", "4g", 0.1376, 0.4099, 0], ["B", "4h", 0.0271, 0.693, 0.5], ["B", "4h", 0.114, 0.5467, 0.5], ["B", "4h", 0.1322, 0.969, 0.5], ["B", "4h", 0.2098, 0.8122, 0.5]], "relaxed_in": "r²SCAN", "starting_structure": "a calculated one from the Alexandria database"}, "values": {"magnetic_order": "antiferromagnetic", "kind_of_order_is_decided_in_this_method": true, "net_moment_μB_per_formula_unit": 0.0, "site_moments_μB": {"Pu": [4.44, -4.44], "B2": [0.05, -0.05]}, "with_spin_orbit": {"sizes_of_spin_moments_μB": {"Pu": 4.18}}, "without_it_on_the_same_k_points": {"sizes_of_spin_moments_μB": {"Pu": 4.44}}, "list_of_orders": [{"order": "the ground state's order (spins opposed in none of the Pu–Pu pairs at 3.60 Å, all at 3.77 Å and all at 3.81 Å)", "energy_meV_per_magnetic_atom": -147}, {"order": "spins opposed in none of the Pu–Pu pairs at 3.60 Å, all at 3.77 Å and none at 3.81 Å", "energy_meV_per_magnetic_atom": -103}, {"order": "spins opposed in none of the Pu–Pu pairs at 3.60 Å, half at 3.77 Å and all at 3.81 Å", "energy_meV_per_magnetic_atom": -88}, {"order": "spins opposed in all of the Pu–Pu pairs at 3.60 Å, all at 3.77 Å and all at 3.81 Å", "energy_meV_per_magnetic_atom": -76}, {"order": "parallel spins", "energy_meV_per_magnetic_atom": 0}]}, "ground_state": {"method": "r²SCAN", "program": "dft", "energy_above_hull_meV_per_atom": 19}, "notes_on_the_results": {"notes": ["By their coarse meshes of k-points, the list's energies can be several meV off.", "Spins are parallel out to 3.59 Å, and opposed in all of the Pu–Pu pairs at 3.75 Å and in all at 3.80 Å. The spins form alternating (010) layers, 2.3 to 3.5 Å apart.", "This is the lowest state found from 13 collinear starts. The list's distances and energies, per Pu, are from rougher runs with fewer k-points, on the structure relaxed from parallel spins. With the two compared states relaxed and with the full k-points, this state lies 155 meV per Pu below parallel spins. The list leaves out further states, from −67 up.", "Spin–orbit coupling takes the ground state's density of states at the Fermi level from 0.11 to 0.31 per eV per atom."]}}